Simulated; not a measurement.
{"series": "A molecule breaks one of a surface atom's bonds (the etchant: HX; the proton's relay: none; the surface: Si(100)-(2×1), with one X on each dimer atom; the site: 1; the bond: to *Si (a back bond); the atom's end groups: X₂; the atom's bonds to the solid: 2; the earlier steps: 1 × X₂)", "what_changes": "the halogen X", "about": "These values are gathered from the members' own records, and the series may have further members that aren't given here. A pair of members is compared in the methods that have both. The methods disagree on it if two put it in opposite orders, each by more than any stated margin, and it's otherwise too close to tell if one is within that margin. Signs are counted likewise. A percentage is null where the mean size is within the margin. Agreement between methods doesn't show that they're right.", "quantities": [{"quantity": "the barrier from the lowest earlier minimum on the surface to the saddle, in eV"}, {"quantity": "the largest rise on the whole way from the reactants to the products, any desorption included, in eV"}, {"quantity": "the saddle's energy from the gas, in eV"}, {"quantity": "the adsorption energy, in eV", "methods_and_checks": [{"for": ["F", "Cl"], "about": "Plane-wave PAW DFT on slabs in the DFT code, with no zero-point terms. A learned potential proposed the structures, r²SCAN+rVV10 converged them, and any other method is a single point on those. Where 17 saddles from the same search were set against experiments, mostly for small molecules on silicon and metals, r²SCAN+rVV10's energy from the gas was off by 0.38 eV on average (70% of their mean size), and too low in 16. Against seven measured activation energies of eliminations from silanes, halodisilanes and germanes in the gas, r²SCAN+rVV10 with zero-point terms was off by 0.18 eV on average (8%), and missed our mark on the changes between like reactions (0.28 eV off, or about 100% of their mean size). On those molecules ωB97M-V (7%) and CCSD(T) (5%) met our marks. The highest step of one atom's removal didn't predict the measured activation energies of eight whole etches of Si and SiO₂, and missed our mark. Three of those, all by halogens or their atoms, had a stage for which no path to a stable product was found, and the other five were off by 0.8 eV on average (about 80%). RPBE has no dispersion term, so can put a state that dispersion binds, as it does a large adsorbed molecule, far too high. The methods' agreement is therefore also counted without it. A value “on a cluster” is a hybrid's on the slab, corrected to the named method on a cluster that is cut from it, and so isn't independent of that hybrid's."}, {"for": ["Br"], "about": "Plane-wave PAW DFT on slabs in the DFT code, with no zero-point terms. A learned potential proposed the structures, r²SCAN+rVV10 converged them, and any other method is a single point on those. Where 17 saddles from the same search were set against experiments, mostly for small molecules on silicon and metals, r²SCAN+rVV10's energy from the gas was off by 0.38 eV on average (70% of their mean size), and too low in 16. Against seven measured activation energies of eliminations from silanes, halodisilanes and germanes in the gas, r²SCAN+rVV10 with zero-point terms was off by 0.18 eV on average (8%), and missed our mark on the changes between like reactions (0.28 eV off, or about 100% of their mean size). On those molecules ωB97M-V (7%) and CCSD(T) (5%) met our marks. The highest step of one atom's removal didn't predict the measured activation energies of eight whole etches of Si and SiO₂, and missed our mark. Three of those, all by halogens or their atoms, had a stage for which no path to a stable product was found, and the other five were off by 0.8 eV on average (about 80%). RPBE has no dispersion term, so can put a state that dispersion binds, as it does a large adsorbed molecule, far too high. The methods' agreement is therefore also counted without it."}], "agreement": {"margin": 0.03, "all methods but CCSD(T) on a cluster and RPBE and ωB97M-V on a cluster": {"on_each_pair's_order": {"agree": 1, "disagree": 0, "too_close_to_tell": 2}}, "all methods": {"on_each_pair's_order": {"agree": 0, "disagree": 0, "too_close_to_tell": 3}}, "HSE06-D3(BJ) against r²SCAN+rVV10": {"on_each_pair's_order": {"agree": 1, "disagree": 0, "too_close_to_tell": 2}, "mean_difference": 0.0233, "mean_absolute_difference_as_percent_of_the_mean_size": 19.7}, "rev-vdW-DF2 against r²SCAN+rVV10": {"on_each_pair's_order": {"agree": 2, "disagree": 0, "too_close_to_tell": 1}, "mean_difference": 0.0467, "mean_absolute_difference_as_percent_of_the_mean_size": 18.4}, "ωB97M-V against r²SCAN+rVV10": {"on_each_pair's_order": {"agree": 1, "disagree": 0}, "mean_difference": 0.005, "mean_absolute_difference_as_percent_of_the_mean_size": 1.7}, "RPBE against r²SCAN+rVV10": {"on_each_pair's_order": {"agree": 0, "disagree": 0, "too_close_to_tell": 3}, "mean_difference": 0.337, "mean_absolute_difference_as_percent_of_the_mean_size": 132.9}, "CCSD(T) on a cluster against r²SCAN+rVV10": {"on_each_pair's_order": {"agree": 1, "disagree": 0}, "mean_difference": 0.03, "mean_absolute_difference_as_percent_of_the_mean_size": 10.9}}}, {"quantity": "the reaction energy, in eV", "methods_and_checks": [{"for": ["F", "Cl"], "about": "Plane-wave PAW DFT on slabs in the DFT code, with no zero-point terms. A learned potential proposed the structures, r²SCAN+rVV10 converged them, and any other method is a single point on those. Where 17 saddles from the same search were set against experiments, mostly for small molecules on silicon and metals, r²SCAN+rVV10's energy from the gas was off by 0.38 eV on average (70% of their mean size), and too low in 16. Against seven measured activation energies of eliminations from silanes, halodisilanes and germanes in the gas, r²SCAN+rVV10 with zero-point terms was off by 0.18 eV on average (8%), and missed our mark on the changes between like reactions (0.28 eV off, or about 100% of their mean size). On those molecules ωB97M-V (7%) and CCSD(T) (5%) met our marks. The highest step of one atom's removal didn't predict the measured activation energies of eight whole etches of Si and SiO₂, and missed our mark. Three of those, all by halogens or their atoms, had a stage for which no path to a stable product was found, and the other five were off by 0.8 eV on average (about 80%). RPBE has no dispersion term, so can put a state that dispersion binds, as it does a large adsorbed molecule, far too high. The methods' agreement is therefore also counted without it. A value “on a cluster” is a hybrid's on the slab, corrected to the named method on a cluster that is cut from it, and so isn't independent of that hybrid's."}, {"for": ["Br"], "about": "Plane-wave PAW DFT on slabs in the DFT code, with no zero-point terms. A learned potential proposed the structures, r²SCAN+rVV10 converged them, and any other method is a single point on those. Where 17 saddles from the same search were set against experiments, mostly for small molecules on silicon and metals, r²SCAN+rVV10's energy from the gas was off by 0.38 eV on average (70% of their mean size), and too low in 16. Against seven measured activation energies of eliminations from silanes, halodisilanes and germanes in the gas, r²SCAN+rVV10 with zero-point terms was off by 0.18 eV on average (8%), and missed our mark on the changes between like reactions (0.28 eV off, or about 100% of their mean size). On those molecules ωB97M-V (7%) and CCSD(T) (5%) met our marks. The highest step of one atom's removal didn't predict the measured activation energies of eight whole etches of Si and SiO₂, and missed our mark. Three of those, all by halogens or their atoms, had a stage for which no path to a stable product was found, and the other five were off by 0.8 eV on average (about 80%). RPBE has no dispersion term, so can put a state that dispersion binds, as it does a large adsorbed molecule, far too high. The methods' agreement is therefore also counted without it."}], "agreement": {"margin": 0.03, "all methods but CCSD(T) on a cluster and RPBE and ωB97M-V on a cluster": {"on_each_pair's_order": {"agree": 2, "disagree": 0, "too_close_to_tell": 1}}, "all methods": {"on_each_pair's_order": {"agree": 2, "disagree": 0, "too_close_to_tell": 1}}, "HSE06-D3(BJ) against r²SCAN+rVV10": {"on_each_pair's_order": {"agree": 2, "disagree": 0, "too_close_to_tell": 1}, "mean_difference": 0.09, "mean_absolute_difference_as_percent_of_the_mean_size": 14.7}, "rev-vdW-DF2 against r²SCAN+rVV10": {"on_each_pair's_order": {"agree": 3, "disagree": 0}, "mean_difference": 0.17, "mean_absolute_difference_as_percent_of_the_mean_size": 17.4}, "ωB97M-V against r²SCAN+rVV10": {"on_each_pair's_order": {"agree": 1, "disagree": 0}, "mean_difference": -0.16, "mean_absolute_difference_as_percent_of_the_mean_size": 18.4}, "RPBE against r²SCAN+rVV10": {"on_each_pair's_order": {"agree": 3, "disagree": 0}, "mean_difference": 0.777, "mean_absolute_difference_as_percent_of_the_mean_size": 79.5}, "CCSD(T) on a cluster against r²SCAN+rVV10": {"on_each_pair's_order": {"agree": 1, "disagree": 0}, "mean_difference": 0.035, "mean_absolute_difference_as_percent_of_the_mean_size": 2.8}}}]}